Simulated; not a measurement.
{"formula": "Hf2Zr7Rh2", "space_group": "C2/m", "property": "Bader charges", "method": {"name": "r²SCAN, with Bader's analysis of the density", "program": "our DFT code", "known_error": "In our tests on over 100 crystals, our DFT code's and VASP's mean charges of an element differed by 0.01 e in the median, and by about 0.3 e at most, in perchlorates, where our DFT code's match a calculation with all the electrons."}, "notes": ["Sites are numbered by element in the order of the structure's list, and are given only where an element's atoms differ by 0.05 e or more.", "A Bader charge is not an oxidation state: in a salt it's usually smaller, and in an alloy it also counts how the atoms share the space.", "Our own script averages the atoms' charges, and gives any maximum of the density on a bond between two like atoms of a non-metal or metalloid to those atoms.", "Electrons between the atoms, as in an electride, count as an atom's unless the density has a maximum there.", "The values leave out spin–orbit coupling."], "caution": "The crystal's structure or ground state is in some doubt; see the notes after the results.", "structure": {"cell": {"a": 5.6, "b": 8.735, "c": 10.044, "beta": 105.35}, "sites": [["Hf", "4g", 0, 0.2845, 0], ["Zr", "2c", 0, 0, 0.5], ["Zr", "4i", 0.139, 0, 0.7928], ["Zr", "8j", 0.0799, 0.3296, 0.6672], ["Rh", "4i", 0.2444, 0, 0.083]], "relaxed_in": "r²SCAN", "starting_structure": "a calculated one from the Alexandria database"}, "values": {"mean_charges_e": {"Hf": 0.92, "Zr": 0.32, "Rh": -2.05}, "charges_of_unlike_sites_e": {"Zr1": 0.37, "Zr2": 0.37, "Zr3": 0.29}, "mean_basin_volumes_Å3": {"Hf": 17.2, "Zr": 22.2, "Rh": 23.5}}, "ground_state": {"method": "r²SCAN", "program": "our DFT code", "energy_above_hull_meV_per_atom": 116, "magnetic_order": "ferromagnetic", "kind_of_order_is_decided_in_this_method": false}, "notes_on_the_results": {"notes": ["The remaining notes are on the crystal's structure and ground state.", "The magnetic order is undecided, since the lowest states are too close to rank with confidence. DFT often gives a metal weak moments that the real one lacks, so this one's may not be real."]}, "run_times": {"this_property": ["Our DFT code, r²SCAN single point with Bader charges (11 atoms, 384 k-points, spin-polarised): 3.4 min on 16 vCPUs (Intel Xeon)."]}}